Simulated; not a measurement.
{"formula": "Ag2NiSnF8", "space_group": "P2/m", "property": "electric field gradients and quadrupole couplings", "method": {"name": "r²SCAN+U (U = 2.4 eV on Ni)", "program": "our DFT code", "known_error": "In our tests on 74 crystals, none a known magnet or with a U, 83 quadrupole couplings lay typically 10% from the measured ones, but small ones can be far off, and in four salts with nearly degenerate d orbitals Fe's Mössbauer splittings were mostly 1.6 to 3 times too large."}, "notes": ["The gradients are for atoms at rest. Vzz is the tensor's principal value of largest size. A coupling is the size of eQVzz/h, for the isotope's tabulated quadrupole moment Q (Stone, IAEA, INDC(NDS)-0833, 2021). A site's number counts its element's sites in the structure's order.", "Spin–orbit coupling is left out, which can move the gradients at and beside Sn. In our tests it moved some heavy elements' by next to nothing, and Bi's in Bi₂Se₃ by over half.", "The gradient at Ni is less sure than the known error says. In our repeats of gradients over 0.3 × 10²¹ V/m² that passed our other checks, our DFT code's and VASP's sizes differed by over a quarter at 17 of 48 sites of Ni and 12 of 44 of Ir, against 4% of all others.", "The gradients are those of the magnetic state, whose order, uneven filling of the orbitals or slight distortion can give a site a gradient or an asymmetry that the structure's symmetry forbids. Where it makes a site's atoms differ, the largest is given. An NQR line leaves out the hyperfine field of that order, which would split it.", "The remaining notes are on the crystal's structure and ground state.", "In our tests on five chlorides and bromides, the gap in r²SCAN with a U was up to 1.5 eV too narrow. We have tested no fluoride, whose gap may be several eV too narrow.", "r²SCAN+U can choose the wrong magnetic order, or give one to a crystal that really has none."], "caution": "Some of these results are doubtful; see the notes after them.", "structure": {"cell": {"a": 5.054, "b": 6.361, "c": 5.578, "beta": 91.76}, "sites": [["Ag", "2i", 0, 0.23, 0], ["Ni", "1g", 0.5, 0, 0.5], ["Sn", "1h", 0.5, 0.5, 0.5], ["F", "2m", 0.2725, 0, 0.223], ["F", "2n", 0.264, 0.5, 0.2143], ["F", "4o", 0.2947, 0.263, 0.6372]], "relaxed_in": "r²SCAN+U (U = 2.4 eV on Ni)", "starting_structure": "a calculated one from the Alexandria database"}, "values": {"sites": {"Ag": {"Vzz_1e21_V_per_m2": -5.91, "asymmetry": 0.5}, "Ni": {"Vzz_1e21_V_per_m2": -12.2, "asymmetry": 0.03, "Vzz_axis": "towards a neighbouring F", "isotope": "61Ni", "quadrupole_coupling_size_MHz": 47.8, "highest_NQR_line_MHz": 23.9}, "Sn": {"Vzz_1e21_V_per_m2": 7.82, "asymmetry": 0.27}, "F1": {"Vzz_1e21_V_per_m2": 10.6, "asymmetry": 0.4}, "F2": {"Vzz_1e21_V_per_m2": 13.2, "asymmetry": 0.16}, "F3": {"Vzz_1e21_V_per_m2": 9.93, "asymmetry": 0.89}}}, "ground_state": {"method": "r²SCAN+U", "program": "our DFT code", "energy_above_hull_meV_per_atom": 80, "magnetic_order": "antiferromagnetic"}, "notes_on_the_results": {"notes": ["By Löwdin's projections, Ni's d orbitals hold 8.18 electrons, and dxy + dx²−y² − (dxz + dyz)/2 − dz² is −0.07, with z along the axis of Vzz. These counts move charge from anions to cations, so they compare only between sites with like neighbours, and to about 0.03 electron. A positive imbalance makes Vzz more positive, but uneven p orbitals, which aren't counted, often outweigh it.", "Where the asymmetry is near 1, Vzz's sign and axis say little."]}, "run_times": {"this_property": ["Our DFT code, r²SCAN+U single point with electric field gradients (24 atoms, 120 k-points, spin-polarised): 38 s on 16 vCPUs (AMD EPYC).", "Our DFT code, r²SCAN+U single point (24 atoms, 120 k-points, spin-polarised): 52 s on 16 vCPUs (AMD EPYC).", "Together these used 24 vCPU-minutes."]}}